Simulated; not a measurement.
{"formula": "Fe5Rh3", "space_group": "Cmmm", "property": "magnetic moments under pressure", "method": {"name": "r²SCAN, from cells of slightly less and more volume with the shape and atoms relaxed, at 0 K", "program": "dft", "known_error": "In our tests of r²SCAN on three strongly magnetic metals, the net moment's fall with pressure was within 12% of the measured one in two of them, but three times too small in YFe₂, and in 29 crystals whose d ln m/d ln V was 1 or more, another meta-GGA found no magnetic order in half, and typically differed by a factor of two in the rest."}, "notes": ["The remaining notes are on the crystal's structure and ground state.", "r²SCAN can give a metal moments that are too large, or that the real one lacks, and can choose the wrong order."], "caution": "The crystal's structure or ground state is in some doubt; see the notes after the results.", "structure": {"cell": {"a": 5.93, "b": 8.392, "c": 4.188}, "sites": [["Fe", "2a", 0, 0, 0], ["Fe", "4e", 0.25, 0.25, 0], ["Fe", "4h", 0.2427, 0, 0.5], ["Rh", "2b", 0.5, 0, 0], ["Rh", "4j", 0, 0.2509, 0.5]], "relaxed_in": "r²SCAN", "starting_structure": "a calculated one from the Alexandria database"}, "values": {"log_moment_slope_with_log_volume": 0.3, "hydrostatic_bulk_modulus_GPa": 209}, "ground_state": {"method": "r²SCAN", "program": "dft", "energy_above_hull_meV_per_atom": 0, "magnetic_order": "ferromagnetic"}, "notes_on_the_results": {"notes": ["With 2% less and more volume (steps of 0.02 in ln V), and the shape and atoms relaxed, in the same magnetic order, the pressure changes by +4.37 and −3.99 GPa, which is a bulk modulus of 209 GPa. Each 1% of volume changes a by 0.35%, b by 0.32% and c by 0.33%.", "The integral of the spin density's size, which is 2.51 μB per atom, changes by −0.61% when squeezed and by +0.58% when stretched, so d ln m/d ln V is 0.30. The net moment changes by −0.068 and +0.060 μB per formula unit.", "The remaining notes are on the crystal's structure and ground state.", "The ground state leaves out spin–orbit coupling, which is strong on Rh, and can change or remove the moments, and with them the order and any gap."]}, "run_times": {"this_property": ["r²SCAN relaxation in a fixed cell, 6 runs (8 atoms, 864 k-points, spin-polarised): from 19 s (1 step) to 45 s (3 steps) on 16 vCPUs (Intel Xeon), summing to 2.9 min."]}}